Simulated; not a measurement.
{"formula": "Zr3NiIr2InGa2", "space_group": "Amm2", "property": "relaxed structure and formation energy", "method": {"name": "r²SCAN", "program": "dft", "known_error": "On alloys and other crystals with few anions or none in our tests, it missed measured formation enthalpies by 0.05 eV per atom and volumes by 1.5% on average. Its competing phases and elements may have used any of our builds. Put on one zero, their energies agreed within 0.13 meV per atom in nine of ten, but about one magnetic run in fifty ended in another state."}, "notes": ["A learned potential took the relaxation's first steps, and DFT finished it. No distortion of lower symmetry was looked for, except any that an order of spins or orbitals brings, so the crystal may be unstable against one.", "The values with spin–orbit coupling rest on a further run, with no atom moved. All the others leave it out.", "The hull is built from a list of measured and predicted phases of these elements, in the same method. Most of those were relaxed by a learned potential and then loosely by DFT, which in a few left the potential's cell as it was.", "In our tests the cohesive energies of 22 transition metals missed by 0.4 eV per atom on average, and a compound carries its elements' errors in proportion.", "The states at the Fermi level are averaged over about 0.1 eV.", "A label such as Zr1 counts that element's sites, in the structure's order.", "Our list of phases has no other structure of this formula, so none was compared."], "values": {"formation_energy_eV_per_atom": -0.815, "energy_above_hull_meV_per_atom": 0, "cohesive_energy_eV_per_atom": 5.71, "band_gap_eV": 0.0, "states_at_fermi_level_per_eV_per_atom": 0.43, "unenhanced_sommerfeld_coefficient_mJ_per_K2_per_mol_of_atoms": 1.01, "density_g_per_cm3": 10.39, "volume_Å3_per_atom": 17.25, "magnetic_order": "none", "formation_energy_with_spin_orbit_eV_per_atom": -0.813, "band_gap_with_spin_orbit_eV": 0.0, "states_at_fermi_level_with_spin_orbit_per_eV_per_atom": 0.37, "dimensions_of_bonding": 3, "is_polar": true, "nearest_neighbours_Å": {"Ni–Ga": 2.47, "Ni–In": 2.62, "Zr–Ni": 2.69, "Zr–Ir": 2.72}, "neighbours": {"Zr1": "1 Ni at 2.69 Å, 4 Ir at 2.82 Å, 4 Ga at 3.03 Å, 2 In at 3.11 Å and 2 Zr at 3.33 Å", "Zr2": "4 Ir (2 at 2.72 and 2 at 2.84 Å), 4 Ga (2 at 2.98 and 2 at 3.05 Å), 1 Ni at 3.04 Å, 2 In at 3.10 Å and 2 Zr at 3.33 Å", "Ni": "4 Ga at 2.47 Å, 2 In at 2.62 Å and 3 Zr (1 at 2.69 and 2 at 3.04 Å)", "Ir": "6 Zr (2 at 2.72, 2 at 2.82 and 2 at 2.84 Å), 2 Ga at 2.73 and 2.74 Å, 1 In at 2.83 Å and 2 Ir at 3.33 Å", "In": "2 Ni at 2.62 Å, 2 Ir at 2.83 Å, 6 Zr (4 at 3.10 and 2 at 3.11 Å), 2 Ga at 3.26 Å and 2 In at 3.33 Å", "Ga": "2 Ni at 2.47 Å (84° apart), 2 Ir at 2.73 and 2.74 Å and 6 Zr (2 at 2.98, 2 at 3.03 and 2 at 3.05 Å)"}, "shortest_distances_of_other_pairs_Å": {"Ga–Ga": 3.32, "Ni–Ni": 3.33}, "lowest_mixture_of_other_formulas": [{"formula": "Zr3NiIr2Ga3", "space_group": "P-62m", "share_of_atoms": 0.333, "formation_energy_eV_per_atom": -0.867, "structure_is_from": "OQMD"}, {"formula": "Zr3Ir2In3", "space_group": "P-62m", "share_of_atoms": 0.296, "formation_energy_eV_per_atom": -0.732, "structure_is_from": "OQMD"}, {"formula": "ZrIrGa", "space_group": "P-62m", "share_of_atoms": 0.222, "formation_energy_eV_per_atom": -0.932, "structure_is_by_analogy": true}, {"formula": "Ni2ZrGa", "space_group": "P6_3/mmc", "share_of_atoms": 0.148, "formation_energy_eV_per_atom": -0.606, "structure_is_from": "OQMD"}], "energy_above_that_mixture_meV_per_atom": -12}, "structure": {"cell": {"a": 3.327, "b": 12.707, "c": 7.344}, "sites": [["Zr", "2a", 0, 0, 0], ["Zr", "4d", 0, 0.2034, 0.415], ["Ni", "2a", 0, 0, 0.634], ["Ir", "4e", 0.5, 0.1684, 0.1069], ["In", "2b", 0.5, 0, 0.3583], ["Ga", "4e", 0.5, 0.1306, 0.7398]], "relaxed_in": "r²SCAN", "before_relaxation": {"source": "a calculated one from the Open Quantum Materials Database", "space_group": "Amm2", "cell": {"a": 3.429, "b": 12.657, "c": 7.309}, "sites": [["Zr", "2a", 0, 0, 0], ["Zr", "4d", 0, 0.2052, 0.4093], ["Ni", "2a", 0, 0, 0.6307], ["Ir", "4e", 0.5, 0.1687, 0.1034], ["In", "2b", 0.5, 0, 0.3564], ["Ga", "4e", 0.5, 0.1287, 0.7363]]}}, "notes_on_the_results": {"notes": ["The formation energy is relative to ω-Zr (lower in r²SCAN than its usual form), ferromagnetic fcc Ni, fcc Ir, tetragonal In and α-Ga.", "The Ni₂ZrGa in the mixture lies 66 meV per atom below a measured form, which is in space group Fm-3m (COD 1522464).", "No lower state came from starting with parallel or opposed spins."]}, "run_times": {"relaxation_and_ground_state": ["The learned potential PET-OMat, first guess at the structure, which DFT may not use (9 atoms): 7 s on 4 vCPUs (Intel Xeon).", "r²SCAN single point, 7 runs (9 atoms): from 13 s (224 k-points, light settings) to 43 s (224 k-points, spin-polarised, light settings) on 4 vCPUs (AMD EPYC), summing to 2.9 min.", "r²SCAN single point, 5 runs (spin-polarised, light settings): from 17 s (9 atoms, 224 k-points) to 37 s (18 atoms, 112 k-points) on 16 vCPUs (AMD EPYC), summing to 2.0 min.", "r²SCAN relaxation, 2 runs (9 atoms, 5 steps): 16 s (275 k-points) and 26 s (576 k-points) on 16 vCPUs (AMD EPYC).", "r²SCAN single point with band energies (9 atoms, 288 k-points, bands at 228 k-points): 18 s on 16 vCPUs (AMD EPYC).", "r²SCAN single point with density of states (9 atoms, 144 k-points, 1,152-point k-mesh for the density of states): 14 s on 16 vCPUs (AMD EPYC).", "r²SCAN+SOC single point with density of states (9 atoms, 144 k-points, 1,152-point k-mesh for the density of states): 42 s on 16 vCPUs (AMD EPYC).", "Together these used 76 vCPU-minutes."]}}